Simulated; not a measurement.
{"formula": "Pb3IrO7", "space_group": "Cmcm", "property": "Bader charges", "method": {"name": "r²SCAN, with Bader's analysis of the density", "program": "our DFT code", "known_error": "In our tests on over 100 crystals, our DFT code's and VASP's mean charges of an element differed by 0.01 e in the median, and by about 0.3 e at most, in perchlorates, where our DFT code's match a calculation with all the electrons."}, "notes": ["Sites are numbered by element in the order of the structure's list, and are given only where an element's atoms differ by 0.05 e or more.", "A Bader charge is not an oxidation state: in a salt it's usually smaller, and in an alloy it also counts how the atoms share the space.", "Our own script averages the atoms' charges, and gives any maximum of the density on a bond between two like atoms of a non-metal or metalloid to those atoms.", "The values leave out spin–orbit coupling.", "The remaining notes are on the crystal's structure and ground state.", "With spin–orbit coupling a gap in r²SCAN is usually too narrow, so it needn't be nearer the real one than the gap without.", "The magnetic orders were compared without spin–orbit coupling, which is strong on Ir, and can change which is lowest.", "r²SCAN can choose the wrong magnetic order, or give one to a crystal that really has none."], "caution": "The crystal's structure or ground state is in some doubt; see the notes after the results.", "structure": {"cell": {"a": 10.5, "b": 7.585, "c": 7.474}, "sites": [["Pb", "4a", 0, 0, 0], ["Pb", "8g", 0.2229, 0.2729, 0.25], ["Ir", "4b", 0, 0.5, 0], ["O", "4c", 0, 0.4146, 0.25], ["O", "8g", 0.1581, 0.0031, 0.25], ["O", "16h", 0.1292, 0.3158, 0.5258]], "relaxed_in": "r²SCAN", "starting_structure": "a calculated one from the Alexandria database"}, "values": {"mean_charges_e": {"Pb": 1.81, "Ir": 1.98, "O": -1.06}, "charges_of_unlike_sites_e": {"Pb1": 1.47, "Pb2": 1.98, "O1": -1.0, "O2": -1.12, "O3": -1.04}, "mean_basin_volumes_Å3": {"Pb": 16.6, "Ir": 11.9, "O": 12.5}}, "ground_state": {"method": "r²SCAN", "program": "our DFT code", "energy_above_hull_meV_per_atom": 24, "magnetic_order": "antiferromagnetic"}, "notes_on_the_results": {"notes": ["The remaining notes are on the crystal's structure and ground state.", "The crystal lies 24 meV per atom above another structure of this formula, one built by analogy with a form of Nd₃IrO₇, in space group Cmcm too but with its atoms arranged differently.", "Without a U, the gap in r²SCAN of a compound with moments on an open d shell can be several times too narrow."]}, "run_times": {"this_property": ["Our DFT code, r²SCAN single point with Bader charges (44 atoms, 160 k-points, spin-polarised): 4.0 min on 16 vCPUs (Intel Xeon)."]}}